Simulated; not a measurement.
{"defect": "a dangling bond on Si, backed by three Si", "passivant": "NH₂", "place": "1.0 Å into the Si from interface 2, Si(001) under Si₂N₂O", "stack": "Si₂N₂O on Si(001)", "series": ["one dangling bond's passivants (at H120, a dangling bond on Si, backed by three Si) in a stack of Si₂N₂O on Si(001), by the passivant", "NH₂ on the dangling bonds in a stack of Si₂N₂O on Si(001)"], "model": "The clean cell has 244 atoms and is 11.5 × 11.5 Å in the plane. It repeats 18 Å of Si and 10 Å of amorphous Si₂N₂O, with no vacuum. In the plane the Si has r²SCAN's lattice constant (a = 5.444 Å). The film is one small, fully bonded network of about 2.9 g/cm³, which stands in for the glass. The channel's atoms with one, two and three bonds to O or N number 2, 6 and 1 at interface 1, and 2, 6 and 1 at interface 2. The cell is one of 48 networks that were annealed by switching bonds under a model of springs, with eight H atoms on chosen sorts of site. The learned potential PET-MAD relaxed the lowest, and r²SCAN chose among eight for a low energy, a clean gap, a small field in the channel and a usual density. The first choice broke bonds as it aged, and this is a later one. The cell was aged until 47 anneals and pushes with PET-MAD proposed nothing that r²SCAN put 0.01 eV lower. r²SCAN then relaxed its atoms and its period. A real interface has many local structures, and this is only one.", "method": "Plane-wave PAW DFT in our DFT code, with waves that fade out about a cutoff of 510 eV and end at 561, the one k-point (¼, ¼, ¼) and 0.01 eV of Gaussian smearing. The meta-GGA r²SCAN and the screened hybrid HSE06 each relaxed all the atoms, at a fixed lattice. The learned potential PET-MAD, which knows no charge, relaxed 12 starts of the bare defect and 64 with the passivant, and proposed their forms. Rough neutral single points, and then the relaxed states' orbitals, suggested which charges could be stable with the Fermi level between about -1.6 and 2.7 eV on HSE06's scale below. No charge past ±4 was tried, nor past ±2 in a cell that differs from the clean one only by an O atom or an added H. r²SCAN relaxed the likeliest forms, and any that were built by rule, with the charge +1, 0 or −1 when bare and 0 with the passivant. In each charge that the passivated one held, it also relaxed any new form among the lowest two that another learned potential found from those forms and 32 or more distortions. For the passivated defect that search had two rounds, whose starts and forms are counted together, repeats included. The second had more and other distortions, and handed up to twice as many forms to r²SCAN. HSE06 relaxed the lowest of them, and further starts. Each charge's lowest state was then solved again with a free spin and a search for lower electronic states. A charge counts only if it stays at the defect, and its periodic images are removed by this study's own solution of Komsa and Pasquarello's model for layered dielectrics. The single points are only of the charges that HSE06 holds. So small a cell can't show a shallow level. A layer's band edges are calculated apart, in the same functional on a k-mesh, and lined up by the potential at its inner atoms. They are the bulk material's, and lack a thin layer's confinement, though a monolayer's are those of the lone sheet. A crystal's have r²SCAN's shift from spin–orbit coupling, which nothing else has, and a glass's lie in the tails of its bands. No energy has vibrations or temperature.", "known_errors": "Against 10 measured activation energies of H₂'s reaction with dangling bonds and of the H's loss, with zero-point terms, HSE06 was 0.35 eV off on average (16% of their size). That missed our marks, but beat predicting no change between like cases. The others' mean misses were: HISS 0.36 eV (17%), r²SCAN 0.39 eV (18%). At the Si and Ge of a channel, its barriers counted from H₂ in the gas were on average 0.33 eV too low (21%), and its energies to free an H atom 0.48 eV too high (18%). Some of the measured barriers count from H₂ dissolved in the oxide, which could move that first error by 0.1 eV (6%) either way. Those are all in Si, SiGe, SiC or SiO₂, and no other material's, passivant's or step's energy was checked. r²SCAN's anharmonic X–H stretches were on average 2.6% from 12 measured ones, some of them on free surfaces. That failed our check, as it did no better between like cases than predicting no change. Against 10 measured levels of dangling bonds at Si and SiC under SiO₂, HSE06 was 0.58 eV off on average (28% of the gap). That failed our check, as it did no better between like cases than predicting no change. On Si its +1/0 levels were on average 0.31 eV too low (28%), and its 0/−1 levels 0.13 eV too high (12%). On SiC those of a C adatom over a second-layer C, which may not be the measured centre, were 2.01 eV too high (62%). Against 46 measured levels of main-group defects in bulk crystals, placed in the middle of such stacks' channels, HSE06 gave a value for 43, and was 0.13 eV off on average (7% of the gap). That missed our marks, but beat predicting no change between like cases. Against 24 measured levels of transition metals placed likewise, HSE06 was 0.18 eV off on average (13% of the gap). That passed our check. Against 9 measured levels in insulators, which are less surely assigned, HSE06 gave a value for 7, and was 0.54 eV off on average (8% of the insulator's calculated gap), mostly too low. That missed our marks, but beat predicting no change between like cases. Against 36 measured valence offsets at insulators, HSE06 was 0.73 eV off on average (36% of their size), mostly too low. That missed our marks, but beat predicting no change between like cases. HSE06's isotropic hyperfine couplings were a median of 22% from 9 measured ones. That missed our marks, but beat predicting no change between like cases. A 4×4 k-mesh moved r²SCAN's formation energies of seven defects by up to 0.03 eV (about 1%) in a stack on Si that is 12 Å wide, and a Si vacancy's by 0.18 eV (about 5%) in one of 11 Å. The search for forms had one round unless the method says two, and it can miss a lower one, above all in a glass. After one round, a harder search put some charge over 0.1 eV lower in r²SCAN in 18 of 70 random defects, by 0.55 eV on average (19% of those formation energies) and up to 1.3. After two, a third round did so in 8 of 50 others, by 0.47 eV on average (23% of those formation energies) and up to 1.0. A state with fewer than two unpaired electrons had our DFT code's light search for lower electronic states, and its standard one lowered none of 180 such states. In 139 defects, VASP's r²SCAN levels on the same structures differed by 0.02 eV on average (0.8% of the first layer's HSE06 gap). In 73 cases drawn at random, a wider search from another seed found a passivated form over 0.1 eV lower in r²SCAN for 21, by up to 3.44 eV (74% of its binding energy). In 69 cases, VASP's r²SCAN binding energy on the same structures differed by 0.03 eV on average (0.5%).", "notes": ["The stack was built round an H atom at this site, so a larger passivant may have less room than one that was there as the insulator grew.", "In each charge the search preferred forms in which the passivant stays as a cap on that atom. One with other bonds can be lower.", "In HSE06 the passivant isn't only a cap, as it also bonds to other atoms: in charge 0, Si208. Such a charge's energies aren't those of one bond.", "Bare: At a level outside the gap of Si, one of the two charges would in time give its carrier to those bands. It stays at the defect here, since this thin cell's gap is wider or its own atoms hold it.", "With the passivant: No other charge was run, as no form had an orbital at the defect that could take one in that range. This cell can't show a shallow level.", "With the passivant: The defect may have further levels in its own layer's wider gap, since a charge whose orbital lies in the bands of Si can't be kept on it here.", "With the passivant: In charge 0 it lies 0.3 Å into the amorphous Si₂N₂O from interface 2, Si(001) under Si₂N₂O."], "conventions": "Edges, levels and orbitals count from each functional's own valence edge of Si, where that layer comes nearest to the bare defect. A built-in field makes that edge vary with depth, which moves any energy that changes the charge. A binding energy is what it takes to remove the passivant, and a reaction energy is negative where passivation gives energy off. An energy at an edge or at mid-gap has the Fermi level there in Si, and each defect in its lowest held charge. Atoms keep their numbers in the clean stack, added ones follow those, and z runs across the layers. Each near atom is at its periodic image nearest the defect, so a bond may cross the cell's edge. An IAO charge is an atom's charge in our DFT code's intrinsic atomic orbitals.", "band_edges_eV": {"HSE06": {"Si": {"valence": 0.0, "conduction": 1.13}, "amorphous Si₂N₂O": {"valence": -1.78, "conduction": 3.23}}, "HISS": {"Si": {"valence": 0.0, "conduction": 1.41}, "amorphous Si₂N₂O": {"valence": -2.08, "conduction": 3.8}}, "TASK": {"Si": {"valence": 0.0, "conduction": 1.0}, "amorphous Si₂N₂O": {"valence": -1.65, "conduction": 3.64}}, "r²SCAN": {"Si": {"valence": 0.0, "conduction": 0.76}, "amorphous Si₂N₂O": {"valence": -1.43, "conduction": 2.64}}, "G₀W₀ from HSE06, in the bulk crystal, on HSE06's scale, with no like correction to the defect's levels": {"known_error": "G₀W₀'s edges aren't shown to be better than the hybrids'. It has no vertex terms or vibrations, its gap of Si is 1.41 eV, or 26% over the 1.12 measured at room temperature, and a start from r²SCAN made seven crystals' gaps 6 to 15% narrower.", "Si": {"valence": -0.55, "conduction": 0.86}}}, "binding_energy_eV": {"against a free NH₂ radical": {"with both in charge 0": {"HSE06": 3.07, "HISS": 3.16, "r²SCAN": 3.07}, "at the valence edge": {"HSE06": 3.07, "HISS": 3.07, "r²SCAN": 3.07}, "at mid-gap": {"HSE06": 3.07, "HISS": 3.16, "r²SCAN": 3.07}, "at the conduction edge": {"HSE06": 2.87, "HISS": 3.01, "r²SCAN": 2.98}}}, "reaction_energy_at_mid-gap_eV": {"exchanging atoms with N₂ molecules and H₂ molecules": {"HSE06": -1.59, "HISS": -1.8, "r²SCAN": -1.59}, "from NH₃, giving off 1/2 H₂": {"HSE06": -0.48, "HISS": -0.58, "r²SCAN": -0.6}}, "effect on the gap of Si": {"bare, it has a deep level in the gap; with the passivant, it is neutral across the gap": ["HSE06", "HISS", "r²SCAN"]}, "lowest_held_charges_as_the_Fermi_level_rises_through_that_gap": {"bare": {"HSE06": ["0", "−1"], "HISS": ["+1", "0", "−1"], "TASK": ["0", "−1"], "r²SCAN": ["0", "−1"]}, "passivated": {"HSE06": ["0"], "HISS": ["0"], "r²SCAN": ["0"]}}, "charge_transition_levels_eV": {"bare": {"+1/0": {"HSE06": -0.02, "HISS": 0.08, "TASK": -0.29, "r²SCAN": -0.28}, "0/−1": {"HSE06": 0.93, "HISS": 1.26, "TASK": 0.8, "r²SCAN": 0.67}}, "passivated": "No deep level was found."}, "agreement_of_the_functionals": {"spread_of_the_binding_energy_at_mid-gap": "0.09 eV, or 3% of HSE06's binding energy", "all_give_the_reaction_with_the_elements_one_sign": true, "all_give_one_effect_on_the_gap": true}, "bare_at_mid-gap_in_HSE06": [{"charge": "0", "net_spin_moment_mu_B": 1, "atoms": [{"atom": "Si8", "bonds_angstrom": {"Si16": 2.355, "Si17": 2.363, "Si2": 2.436}, "bond_angles_degrees": [107.9, 110.2, 112.4], "iao_charge": -0.03, "iao_charge_in_the_clean_stack": 0.11}], "largest_move_of_a_host_atom_angstrom": {"within 5 Å": 0.08, "beyond": 0.05}, "hirshfeld_spins": {"Si8": 0.55}, "hyperfine_couplings_MHz": [{"atom": "Si8", "isotope": "Si-29", "isotropic": -271.8, "principal_values": [-410.7, -203.6, -201.2]}, {"atom": "Si19", "isotope": "Si-29", "isotropic": -35.5, "principal_values": [-40.5, -33.5, -32.4]}, {"atom": "Si20", "isotope": "Si-29", "isotropic": -30.1, "principal_values": [-33.5, -29.1, -27.8]}, {"atom": "Si2", "isotope": "Si-29", "isotropic": -13.2, "principal_values": [-22.9, -9.0, -7.7]}], "localised_orbitals": [{"eV": -0.29, "spin": "up", "filling": 1.0, "share_on_the_near_atoms": 0.41, "largest_shares": {"Si8": 0.21}}, {"eV": 1.2, "spin": "down", "filling": 0.0, "share_on_the_near_atoms": 0.63, "largest_shares": {"Si8": 0.32, "Si2": 0.05}}], "included_correction_for_periodic_images_eV": 0.0}], "passivated_in_HSE06": [{"charge": "0", "net_spin_moment_mu_B": 0, "atoms": [{"atom": "N245", "bonds_angstrom": {"H247": 1.014, "H246": 1.022, "Si8": 1.774, "Si208": 2.111}, "bond_angles_degrees": [98.5, 104.8, 105.0, 107.8, 109.9, 128.7], "iao_charge": -0.82}, {"atom": "H246", "bonds_angstrom": {"N245": 1.022}, "iao_charge": 0.31}, {"atom": "H247", "bonds_angstrom": {"N245": 1.014}, "iao_charge": 0.3}, {"atom": "Si8", "bonds_angstrom": {"N245": 1.774, "Si17": 2.353, "Si16": 2.355, "Si2": 2.475}, "bond_angles_degrees": [103.2, 106.3, 110.0, 111.6, 112.3, 113.0], "iao_charge": 0.4, "iao_charge_in_the_clean_stack": 0.11}], "new_bonds_angstrom": {"Si8–N245": 1.77, "Si208–N245": 2.11, "N245–H246": 1.02, "N245–H247": 1.01}, "largest_move_of_a_host_atom_angstrom": {"within 5 Å": 0.26, "beyond": 0.13}, "included_correction_for_periodic_images_eV": 0.0, "near_atoms_angstrom": {"N245": [-0.35, -0.04, -0.21], "H246": [-0.07, 0.91, -0.46], "H247": [0.22, -0.64, -0.8], "Si8": [0.2, -0.24, 1.47], "Si208": [-2.23, -0.48, -1.05], "O244": [-1.31, -1.75, -1.57], "O242": [0.22, 2.29, -1.54], "O226": [-2.12, 0.99, -1.77], "O240": [-2.88, -0.49, 0.45], "Si2": [2.66, -0.26, 1.26], "Si16": [-0.5, 1.69, 2.63], "Si181": [-0.99, 1.85, -2.56], "Si17": [-0.63, -2.2, 2.47], "N144": [3.31, -0.56, -0.34], "Si192": [2.87, -1.26, -1.87], "N160": [2.22, -0.05, -2.91], "N152": [2.01, -2.7, -1.86], "Si9": [-0.54, 3.63, 1.29], "N154": [1.08, 3.74, 0.47], "Si205": [-1.01, -2.39, -3.01], "Si214": [0.8, 3.82, -1.22], "Si201": [0.9, -0.19, -4.03], "N149": [0.33, -1.77, -3.83]}}], "hydrogen's_vibrations_in_r²SCAN": {"charge": "0", "stretches_with_only_that_bond's_atoms_moving_per_cm": [{"bond": "N245–H247", "length_angstrom": 1.016, "with_H": {"harmonic": 3471, "anharmonic_fundamental": 3319}, "with_D": {"harmonic": 2536, "anharmonic_fundamental": 2454}}]}, "higher_forms_with_the_passivant": {"charge 0": {"HSE06": [{"eV_higher": 0.23, "net_spin_moment_mu_B": 0, "new_bonds_angstrom": {"Si8–N245": 1.71, "N245–H246": 1.01, "N245–H247": 1.0}}], "r²SCAN": [{"eV_higher": 0.2, "net_spin_moment_mu_B": 0, "new_bonds_angstrom": {"Si8–N245": 1.71, "N245–H246": 1.01, "N245–H247": 1.0}}]}}, "run_times": ["r²SCAN relaxation in our DFT code, 10 runs (243 to 244 atoms): 43 to 359 s each on 16 vCPUs (AMD EPYC, Intel Xeon).", "search of the defect's forms with the learned potential PET-MAD, 3 runs (243 to 246 atoms): 284 to 710 s each on 16 vCPUs (AMD EPYC, Intel Xeon).", "r²SCAN single point with a search for lower states in our DFT code, 4 runs (243 to 244 atoms): 87 to 348 s each on 16 vCPUs (AMD EPYC, Intel Xeon).", "r²SCAN rough single points on the proposed forms in our DFT code, 3 runs (243 to 246 atoms): 64 to 74 s each on 16 vCPUs (AMD EPYC).", "HSE06 relaxation in our DFT code (244 atoms): 251 s on 16 vCPUs (AMD EPYC).", "HSE06 single point with a search for lower states in our DFT code, 2 runs (243 to 244 atoms): 364 to 626 s each on 32 vCPUs (AMD EPYC).", "HSE06 relaxation in our DFT code, 3 runs (243 atoms): 19 to 23 s each on one H200.", "HSE06 single point with a search for lower states in our DFT code, 2 runs (243 atoms): 28 to 32 s each on one H200.", "HISS single point with a search for lower states in our DFT code, 3 runs (243 atoms): 45 to 62 s each on one H200.", "HISS single point with a search for lower states in our DFT code (244 atoms): 365 s on 32 vCPUs (AMD EPYC).", "TASK single point with a search for lower states in our DFT code, 4 runs (243 to 244 atoms): 93 to 336 s each on 16 vCPUs (AMD EPYC, Intel Xeon).", "r²SCAN relaxation in our DFT code, 6 runs (246 atoms): 11 to 17 s each on one H100.", "relaxations with a learned potential, and not DFT, 2 runs (246 atoms): 4 to 10 s each on one shared H100.", "r²SCAN single point with a search for lower states in our DFT code (246 atoms): 11 s on one H100.", "HSE06 relaxation in our DFT code, 2 runs (246 atoms): 15 to 16 s each on one H100.", "HSE06 single point with a search for lower states in our DFT code (246 atoms): 30 s on one H100.", "HISS single point with a search for lower states in our DFT code (246 atoms): 45 s on one H100.", "r²SCAN displacements of hydrogen in our DFT code (246 atoms): 316 s on 16 vCPUs (AMD EPYC 9755)."]}